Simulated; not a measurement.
{"formula": "MoO2", "space_group": "Fm-3m", "property": "band gap and magnetic moments under pressure", "method": {"name": "r²SCAN+U (U = 2.7 eV on Mo), from cells of slightly less and more volume with the shape and atoms relaxed, at 0 K", "program": "dft", "known_error": "In our tests of r²SCAN on nine mostly stiff crystals without moments, the gap's dE/d ln V was on average 1.0 eV from the measured one and its dE/dP 7 meV per GPa, though a soft crystal's error per GPa can be many times that, and those tests say nothing of a magnet's slopes."}, "notes": ["The remaining notes are on the crystal's structure and ground state.", "The gap in r²SCAN+U may be too narrow, but a U on Mo or W can also open a gap in a crystal that is really a metal.", "r²SCAN+U can choose the wrong magnetic order, or give one to a crystal that really has none."], "caution": "The crystal's structure or ground state is in some doubt; see the notes after the results.", "structure": {"cell": {"a": 4.938}, "sites": [["Mo", "4a", 0, 0, 0], ["O", "8c", 0.25, 0.25, 0.25]], "relaxed_in": "r²SCAN+U (U = 2.7 eV on Mo)", "starting_structure": "a calculated one from the Alexandria database"}, "values": {"gap_slope_with_pressure_meV_per_GPa": 14.2, "gap_slope_with_log_volume_eV": -4.11, "least_direct_gap_slope_with_log_volume_eV": -3.44, "log_moment_slope_with_log_volume": 0.38, "hydrostatic_bulk_modulus_GPa": 289}, "ground_state": {"method": "r²SCAN+U", "program": "dft", "energy_above_hull_meV_per_atom": 0, "band_gap_eV": 2.91, "magnetic_order": "ferromagnetic"}, "notes_on_the_results": {"notes": ["With 2% less and more volume (steps of 0.02 in ln V), and the shape and atoms relaxed, in the same magnetic order, the pressure changes by +6.03 and −5.52 GPa, which is a bulk modulus of 289 GPa.", "The r²SCAN+U gap changes by +83 meV when squeezed and by −81 meV when stretched, so dE/d ln V is −4.11 eV and dE/dP is 14.2 meV per GPa.", "The least direct gap changes by +70 meV when squeezed and by −68 meV when stretched, so its dE/d ln V is −3.44 eV and its dE/dP is 11.9 meV per GPa.", "The integral of the spin density's size, which is 0.69 μB per atom, changes by −0.69% when squeezed and by +0.85% when stretched, so d ln m/d ln V is 0.38. The net moment doesn't change.", "The remaining notes are on the crystal's structure and ground state.", "A U works against bonds between atoms of Mo or W, and favours moments in their place: in our tests with r²SCAN, it removed the pairs of MoO₂'s measured structure, and took the real La₂Mo₂O₇ from 9 to 67 meV per atom above the hull. Here such atoms have moments and lie near enough to bond, so those moments, the structure and any gap may be false, and the crystal may seem more stable than it is."]}, "run_times": {"this_property": ["r²SCAN+U relaxation in a fixed cell, 3 runs (3 atoms, 11×11×11 k-mesh, spin-polarised, 1 step): 6 s each on 4 vCPUs (AMD EPYC), summing to 18 s.", "r²SCAN+U single point with band energies, 3 runs (3 atoms, 11×11×11 k-mesh, spin-polarised): from 5 s to 6 s (both of those: bands at 51 k-points) on 4 vCPUs (AMD EPYC), summing to 16 s.", "Together these used 2.3 vCPU-minutes."]}}